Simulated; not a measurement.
{"formula": "CaVAsO6", "space_group": "P-31c", "property": "point defect", "of": {"defect": "O vacancy"}, "method": {"name": "r²SCAN supercell at one k-point, searched from several starting structures in PBEsol, corrected for its size, and set against HSE06's band edges", "program": "VASP 6.6.1, with our DFT code for the band edges and the permittivity, and pydefect 0.10.1 for the correction", "known_error": "Seven anion vacancies' levels were 0.6 eV from measured ones on average; formation energies were 0.5 eV off for Schottky and Frenkel pairs, nearly all in halides, and a like calculation of neutral oxygen vacancies was 0.8 eV off."}, "notes": ["In such a compound of V, HSE06's gap may be too wide as well as too narrow, and the levels' depths err with it. The edges' error also passes into the formation energies of charged states, and of those with a shallow or localised carrier.", "The remaining notes are on the crystal's structure and ground state.", "The gap in r²SCAN is typically 20 to 30% too narrow, by our tests."], "caution": "Some of these results are doubtful; see the notes after them.", "values": {"host_band_gap_eV": 3.11, "stable_charges": [2, 1, 0], "further_charges_may_be_stable": true, "transition_levels": [{"charges": "+2/+1", "above_valence_band_eV": 2.11, "below_conduction_band_eV": 1.0, "kind": "electron localised at the defect"}, {"charges": "+1/0", "above_valence_band_eV": null, "below_conduction_band_eV": null}], "formation_energy_with_fermi_level_at_valence_band_top_eV": {"+2": -4.21, "+1": -2.09, "0": null}, "formation_energy_with_fermi_level_in_mid_gap_eV": -1.09, "growth_for_these_energies": {"favours_the_defect": "most", "chemical_potentials_from_elements_at_0_K_eV": {"O": -1.63}, "in_equilibrium_with": ["the phases into which the crystal would decompose, in its place", "solid CaAs₂O₆ from the Materials Project", "solid CaV₂O₆ from the Materials Project", "solid As₂O₃ from the Materials Project", "solid Ca₂V₂O₇ from the Materials Project"]}, "opposite_growth": {"chemical_potentials_from_elements_at_0_K_eV": {"O": -1.1}, "in_equilibrium_with": ["the phases into which the crystal would decompose, in its place", "O₂ gas at 1000 K and 1 bar"], "adds_to_formation_energy_eV": 0.53}, "unpaired_electrons": {"+2": 0, "+1": 1}, "capture_of_a_carrier": {"charge_before": 1, "captures": "hole", "zero_phonon_line_eV": 2.11, "relaxation_energy_eV": 0.68, "mean_phonon_energy_meV": 75, "huang_rhys_factor": 9.1, "classical_barrier_to_nonradiative_capture_eV": 0.74, "emission_peak_if_radiative_eV": 1.43, "emission_width_at_300_K_eV": 0.56}}, "structure": {"cell": {"a": 4.913, "c": 10.053}, "sites": [["Ca", "2b", 0, 0, 0], ["V", "2c", "1/3", "2/3", 0.25], ["As", "2d", "2/3", "1/3", 0.25], ["O", "12i", 0.0067, 0.383, 0.6476]], "relaxed_in": "r²SCAN", "starting_structure": "a calculated one from the Alexandria database"}, "ground_state": {"method": "r²SCAN", "program": "our DFT code", "energy_above_hull_meV_per_atom": 62, "magnetic_order": "none"}, "notes_on_the_results": {"notes": ["By its imaginary polar vibration the perfect crystal would distort at 0 K, and these numbers are for the undistorted form.", "Charges from +2 to 0 were calculated, in a supercell of 72 atoms whose images lie 9.8 Å apart. There, at one mean-value k-point, away from Γ, VASP relaxed six defect structures with PBEsol, and then, with r²SCAN, the best at each charge that the defect held. A relaxation stops, often at its first step in the second functional, once it is predicted to gain under 4 meV more in the first or 8 meV in the second, and that gain is counted. One that runs out of steps may have up to 50 meV left. The size correction (after Kumagai and Oba) uses a static permittivity taken as 24 to 196 by axis. In our DFT code's perturbation theory with r²SCAN a polar vibration is imaginary, at 76i cm⁻¹, so the crystal has no static permittivity of its own, and that vibration is taken as real and very soft.", "Aligned by the mean electrostatic potential, HSE06's valence-band top lies 0.73 eV below r²SCAN's, and its conduction-band bottom 0.43 eV above r²SCAN's, whose gap is 1.95 eV with the supercell's settings. Unless it is said below, a deep level stays put while those edges move, so its depth changes by that edge's shift.", "At the level (+2/+1) the electron is localised on a single V (one with 5 O neighbours). Its energy is taken from the orbital that it fills, in the distorted cell with that orbital empty, since r²SCAN would spread it out, and moves with the conduction-band bottom from r²SCAN to HSE06. The level (+1/0) isn't given: a further electron may well be held like the one before it, but this method can't show how deeply. It isn't known whether the defect can turn negative.", "At a charge of +2, its nearest As (at first 1.83 Å away) moves about 0.3 Å outwards, and its nearest V (at first 1.87 Å away) moves about 0.4 Å outwards. At a charge of +1 the defect has the localised electron. 78% of its orbital is on one V, with 6% on one O nearby. The V's 5 bonds to O, of 1.69 to 1.86 Å, change by between −0.01 and +0.09 Å.", "At a charge of 0 it or the atoms near it can rearrange, but the best such structure that was found misses being stable by 0.07 eV where it comes nearest: its nearest As (at first 1.83 Å away) moves about 0.15 Å inwards, and its nearest V (at first 1.87 Å away) moves about 0.45 Å outwards.", "These energies put the crystal 62 meV per atom above its competing phases of other formulas, so it is taken as level with them, which narrows the chemical potentials' range or fixes them.", "At a charge of +1 the defect can capture a hole from the valence-band top, which frees 2.11 eV. The atoms then move, by 1.4 amu^½ Å in mass-weighted distance, and give 0.68 eV to phonons, so the emission peaks at 1.43 eV. Of that relaxation, 0.25 eV is the correction for the cell's size, mostly for the ions' polarisation beyond it. The motion and its forces are only those within the cell. By the forces that set off that motion, the phonons' mean energy is 75 meV, and so the Huang–Rhys factor is 9.1. That makes the band 0.54 eV wide at half its height in the cold, and 0.56 eV at 300 K. The two states' parabolas cross 0.74 eV up, which is the classical barrier to capture without light. Any error in HSE06's gap passes into these energies. Stiff modes rule the phonons' mean energy, so the Huang–Rhys factor is a lower bound. In our tests in GaN, this method's emission peaks were 0.15 to 0.9 eV too low.", "These further numbers aren't settled. By r²SCAN's own states, at +2, +1 and 0, without the trapped one, (+1/0) lies 0.24 eV below the conduction-band bottom.", "Whether the perfect crystal traps an electron as deeply isn't known.", "These numbers aren't settled, and are only for information. With the Fermi level at the valence-band top, the formation energy came out at 1.01 eV or less at a charge of 0. A bound isn't a run's energy, but that of the next charge with a weakly bound carrier added.", "O₂ is taken as no richer than at 1000 K and 1 bar, and all else is at 0 K. With the Fermi level less than 2.10 eV above the valence-band top its energy is below zero, so it would form until it had pushed the Fermi level back. No growth is in equilibrium with so unstable a crystal. Its own atoms' chemical potentials are on average 0.06 eV higher than those that are used, and one element's may be many times that, which would shift the formation energies, but not the levels."]}, "run_times": {"this_property": ["Our DFT code, r²SCAN single point (18 atoms, 48 k-points): 13 s on 4 vCPUs (Intel Xeon).", "Our DFT code, HSE06 single point with band energies (18 atoms, 48 k-points, bands at 1 k-point): 71 s on 16 vCPUs (Intel Xeon).", "Our DFT code, r²SCAN single point with band energies (18 atoms, 108 k-points, bands at 4 k-points): 23 s on 4 vCPUs (Intel Xeon).", "Our DFT code, r²SCAN DFPT Γ-point phonons, permittivity and Born charges with their ground state (18 atoms, 75 k-points, further k-points of its own for the field's response): 65 s on 16 vCPUs (Intel Xeon).", "pydefect, finite-size charge corrections, 9 runs: 2 to 5 s each on 4 vCPUs, summing to 23 s.", "Its runs, timed or not, include those on the perfect crystal, and any on an element, but not those behind its hull of competing phases."]}}